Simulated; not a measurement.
{"formula": "Ba2In2Bi5", "space_group": "P4/mmm", "property": "optical response and colour of a metal", "method": {"name": "r²SCAN+rVV10", "program": "dft", "known_error": "In our tests on 21 metals, its reflectance near 633 nm missed the measured one by 4 percentage points in the median, but by 19 to 28 in copper, TiN and AuAl₂, and in an earlier test by 38 in VN."}, "notes": ["The spectrum is that of independent particles, without local fields or spin–orbit coupling. The free electrons' damping isn't calculated, but taken as 0.1 eV. The transitions between bands are smeared by 0.1 eV, and their lifetimes, which would smooth peaks and dips, are left out.", "A reflectance is a flat surface's at normal incidence, and the colour is that of its mirror reflection in daylight. They and ε are means over polarisations. The film is free-standing and has that mean ε, and the sunlight is AM1.5G. The sphere is far smaller than the wavelength, and a value for a range is a mean over photon energy.", "The lowest plasmon is taken as the first energy at which ε₁ rises through zero with an ε₂ under 2, or under 5 if that zero is sharp. The strongest peak of energy loss can lie far higher. Over 8 eV ε₁ often grazes zero, so the plasmon can be many eV wide, and another zero could have counted. Its energy hasn't been tested against measurement."], "values": {"unscreened_plasma_energy_of_free_electrons_eV": 4.56, "least_unscreened_plasma_energy_over_polarisations_eV": 3.29, "polarisation_of_plasmon_and_onset": "across c", "lowest_plasmon_eV": 11.03, "interband_onset_eV": null, "reflectance_percent": {"450 nm": 62, "550 nm": 62, "633 nm": 65, "650 nm": 66}, "permittivity_at_633_nm": {"ε1": -9.5, "ε2": 19}, "interband_ε2": {"0.5 eV": 55, "0.75 eV": 44, "1 eV": 47, "1.25 eV": 35, "1.5 eV": 28, "2 eV": 18, "3 eV": 10, "5 eV": 4.9}, "plasmonic_quality_−ε1/ε2_at_633_nm": 0.5, "colour_CIELAB": {"L*": 83, "a*": 1, "b*": 1, "C*": 2}, "sunlight_absorbed_by_an_opaque_piece_percent": 33, "daylight_through_a_10_nm_film_percent": 24, "width_of_hyperbolic_range_eV": 0.0, "absorption_of_a_small_sphere_in_water_um2_per_um3": {"400 to 700 nm": 17, "700 to 1350 nm": 3.9}, "mean_interband_ε2_from_800_to_2500_nm": 41}, "structure": {"cell": {"a": 5.115, "c": 11.552}, "sites": [["Ba", "1a", 0, 0, 0], ["Ba", "1b", 0, 0, 0.5], ["In", "2h", 0.5, 0.5, 0.3805], ["Bi", "1c", 0.5, 0.5, 0], ["Bi", "4i", 0, 0.5, 0.2335]], "relaxed_in": "r²SCAN+rVV10", "starting_structure": "a calculated one from the Alexandria database"}, "ground_state": {"method": "r²SCAN+rVV10", "program": "dft", "energy_above_hull_meV_per_atom": 62, "magnetic_order": "none"}, "notes_on_the_results": {"notes": ["The free electrons' plasma energy is 4.56 eV (5.1 across c and 3.3 along c). The plasmon is given for light polarised across c, where the crystal conducts best. With the transitions between bands, the lowest plasmon lies at 11.03 eV, where that polarisation's ε₁ rises through zero and ε₂, with the free electrons' part, is 0.61.", "For light polarised across c, the ε₂ of the transitions between bands is already over 1 at 0.3 eV, the lowest energy that is looked at, so no onset is given. A clear window, in which it stays under 1 just above the plasmon, is looked for only where the plasmon lies under 5 eV.", "At 633 nm, by axis, ε is −13 + 17i across c and −2.9 + 24i along c. Depending on the polarisation, it reflects 69% across c and 59% along c, a contrast of 10 points.", "The absorption of a small sphere of it in water has no strong, clear peak between 0.5 and 5 eV, but rises to 106 μm² per μm³ by 5 eV. The sphere's plasmon needs ε₁ near −3.5 and a small ε₂.", "From 0.60 eV to 1.26 eV, ε₁ is negative for one polarisation and positive for another, and that is the widest of several such stretches. But to count as hyperbolic it has to be larger in size than ε₂ in both, and no such range is 0.05 eV wide. Within that stretch it comes nearest at 0.80 eV, where ε is −27 + 54i across c and 18 + 39i along c."]}, "run_times": {"this_property": ["r²SCAN+rVV10 single point with independent-particle optics (9 atoms, 196 k-points, 98-point k-mesh for the optics, 154 bands, k·p interpolation between the k-points): 2.2 min on 4 vCPUs (AMD EPYC)."]}}